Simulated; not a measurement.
{"formula": "Cu2ZnSiSe4", "space_group": "Pmn2_1", "property": "point defect", "of": {"defect": "Si vacancy"}, "method": {"name": "HSE06 supercell at one k-point, with the atoms relaxed from where r²SCAN left them after a search in PBEsol, and corrected for its size", "program": "VASP 6.6.1, with our DFT code for the band gap and the permittivities, and pydefect 0.10.1 for the correction", "known_error": "This sort of defect wasn't checked systematically, but donors' levels deeper than 0.1 eV were 0.3 eV from measured ones on average, and anion vacancies' 0.5 eV; those tests had no relaxation in the hybrid."}, "notes": ["Charges from +2 to −4 were calculated, in a supercell of 64 atoms whose images lie 12.1 Å apart. There, at one mean-value k-point, away from Γ, VASP relaxed 47 defect structures with PBEsol, and then, with r²SCAN, the best at each charge that the defect held. A relaxation stops, often at its first step in the second functional, once it is predicted to gain under 4 meV more in the first or 8 meV in the second, and that gain is counted. One that runs out of steps may have up to 50 meV left. The size correction (after Kumagai and Oba) uses a static permittivity of 9.5 to 10.4 by axis.", "The remaining notes are on the crystal's structure and ground state.", "r²SCAN puts Cu's and Ag's filled d levels too high, so such a compound's gap is typically 0.6 to 1.1 eV too narrow, and can close."], "caution": "Some of these results are doubtful; see the notes after them.", "structure": {"cell": {"a": 7.738, "b": 6.772, "c": 6.452}, "sites": [["Cu", "4b", 0.2478, 0.1732, 0], ["Zn", "2a", 0, 0.3484, 0.4898], ["Si", "2a", 0, 0.6687, 0.9899], ["Se", "2a", 0, 0.3493, 0.8726], ["Se", "2a", 0, 0.6813, 0.3471], ["Se", "4b", 0.2399, 0.8369, 0.8703]], "relaxed_in": "r²SCAN", "starting_structure": "a calculated one from the Materials Project"}, "values": {"host_band_gap_eV": 1.75, "further_charges_may_be_stable": true}, "ground_state": {"method": "r²SCAN", "program": "our DFT code", "energy_above_hull_meV_per_atom": 4, "magnetic_order": "none"}, "notes_on_the_results": {"notes": ["VASP then relaxed the perfect cell and seven of the defect's structures in HSE06, on the same lattice. The perfect cell's atoms moved by up to 0.02 Å, which gained 0.09 eV, and the defect's structures were given the same moves beforehand. The valence-band top is the perfect cell's highest level, moved by r²SCAN's step from its k-point to the true top. The gap of 1.75 eV is HSE06's by our DFT code on r²SCAN's structure, plus the 0.07 eV by which relaxing widened it at the cell's k-point.", "With r²SCAN, VASP also ran the states that are stable or nearly so in a larger supercell, of 160 atoms whose images lie 15.5 Å apart, but at a charge of 0, a filled level lies too near an empty one there to be sure that it holds its electrons. So they all keep the first cell's energies, of which that state's is less sure than usual.", "As the Fermi level rises through the gap, the defect's charge goes from +2 to +1, then 0, then −1, then −2, then −3. (+2/+1) lies 0.23 eV above the valence-band top and 1.52 eV below the conduction-band bottom. (+1/0) lies 0.37 eV above the valence-band top and 1.38 eV below the conduction-band bottom. (0/−1) lies 0.51 eV above the valence-band top and 1.24 eV below the conduction-band bottom. (−1/−2) lies 0.80 eV above the valence-band top and 0.94 eV below the conduction-band bottom. (−2/−3) lies 1.47 eV above the valence-band top and 0.28 eV below the conduction-band bottom.", "Counting from the valence-band top, the study from r²SCAN's energies, in HSE06's gap of 1.68 eV on r²SCAN's structure, has (+2/−1) unsettled at 0.10 eV; (−1/−2) at 1.02 eV; (−2/−3) at 1.57 eV. Not all of that study's levels are settled.", "At a charge of −3, with one unpaired electron and 40% of the atoms' spin on two Se, its 4 nearest Se (at first 2.29 Å away) move about 0.1 Å inwards. At a charge of −2, with two unpaired electrons and 49% of the atoms' spin on three Se, its 4 nearest Se (at first 2.29 Å away) move about 0.1 Å inwards. At a charge of −1, with three unpaired electrons and 58% of the atoms' spin on four Se and two Cu, its 4 nearest Se (at first 2.29 Å away) move by up to 0.3 Å inwards. At a charge of 0, one Se atom nearby moves 1.4 Å towards the site, and then has 2 Se at 2.44 Å and 1 Zn at 2.63 Å. At a charge of +1, with one unpaired electron and 72% of the atoms' spin on four Se, one Se atom nearby moves 2.4 Å, into the empty site, and then has 3 Se at 2.44 to 2.50 Å.", "The defect's own relaxation in HSE06 gained 0.07 eV at +2, 0.05 eV at +1, 0.15 eV at 0, 0.04 eV at −1, 0.02 eV at −2, 0.01 eV at −3 and 0.01 eV at −4.", "At a charge of −1 the defect can capture an electron from the conduction-band bottom, which frees 0.94 eV. The atoms then move, by 2.4 amu^½ Å in mass-weighted distance, and give 0.11 eV to phonons, so the emission peaks at 0.83 eV. Of that relaxation, 0.03 eV is the correction for the cell's size, mostly for the ions' polarisation beyond it. The motion and its forces are only those within the cell. They relax too little within the cell for the phonons' energy to be told from noise, but by a classical estimate the band is 0.17 eV wide at half its height at 300 K. As it came, that energy is 26 meV, for a Huang–Rhys factor of 4.1, which is only for information. The two states' parabolas cross 1.6 eV up, which is the classical barrier to capture without light. Any error in HSE06's gap passes into these energies. With so little relaxation the barrier can't be told from noise either. In our one test, HSE06 put the emission of C in GaN 0.6 eV too low.", "At a charge of −2 or above, the vacancy's holes can bond the anions around it in many ways. So further starting structures brought those anions together, or moved one towards the empty site. The most promising new structures, if any, were also relaxed in r²SCAN, and count where it finds them clearly lower. A still lower one isn't ruled out. That near the valence-band top, and at so high a charge, (+2/+1) may not lie in the gap at all, given the error of the correction for the cell's size. That near the conduction-band bottom, and at so high a charge, (−2/−3) may not lie in the gap at all, given the error of the correction for the cell's size.", "Each charge's spin was chosen at a k-point that splits degenerate levels, and in PBEsol unless another came close there, so a higher one may be the true one. At a charge of +1 it has in effect become Se on Si's site beside a vacancy of Se. No barrier to that change was calculated, so a plain vacancy may persist, with other levels. Only the nearest neighbours are listed, so longer bonds may be left out.", "The closed shell at a charge of −4 didn't come out stable, but may be, since in r²SCAN the size correction and the valence-band top's move to HSE06's come to over two thirds of its level's height.", "The study in r²SCAN has these doubts, which the hybrid hasn't tested. With the Fermi level at the conduction-band bottom, Zn on Si's site and a distant vacancy of Zn together cost 2.9 eV less, so there this vacancy may turn into such a pair.", "The charges +1 and 0 are stable by 0.07 eV at most, which is within this method's error, so they may not all be stable.", "Another form of this crystal is 4 meV per atom lower, so this one may be unstable to a distortion that this supercell can't hold."]}, "run_times": {"this_property": ["Our DFT code, r²SCAN single point (16 atoms, 36 k-points): 20 s on 4 vCPUs (AMD EPYC).", "Our DFT code, HSE06 single point with band energies (16 atoms, 54 k-points, bands at 3 k-points): 4.3 min on 16 vCPUs (AMD EPYC).", "Our DFT code, r²SCAN single point with band energies (16 atoms, 54 k-points, bands at 4 k-points): 31 s on 4 vCPUs (Intel Xeon).", "Our DFT code, r²SCAN DFPT Γ-point phonons, permittivity and Born charges with their ground state (16 atoms, 72 k-points, further k-points of its own for the field's response): 24 min on 4 vCPUs (Intel Xeon Platinum 8259CL).", "pydefect, finite-size charge corrections, 57 runs: 2 to 5 s each on 4 vCPUs, summing to 2.1 min.", "Its runs, timed or not, include those on the perfect crystal, and the semilocal search for the defect's structures."]}}